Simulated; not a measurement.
{"property": "capture of carriers at a defect's level", "host": "silicon", "formula": "Si", "space_group": "Fd-3m", "defect": "an interstitial C next to an interstitial H", "symbol": "C_i–H_i", "level": "(0/-1)", "series": ["Capture at the levels of C_i–H_i in silicon", "Capture at the (0/-1) level of C_i in silicon, alone and with a neighbouring defect", "Capture at the (0/-1) level of H_i in silicon, alone and with a neighbouring defect"], "method": "Every value is calculated by DFT, and not measured, in our plane-wave PAW DFT code. Each is under its method's name: the screened hybrid HSE06; DD-r²SCAN, which is r²SCAN with a share of 1/ε∞ = 0.089 of unscreened exact exchange; the middle-range hybrid HISS; or plain r²SCAN, whose gap is too narrow. The cell has 216 sites, on r²SCAN's lattice, with a shifted 2×2×2 k-mesh and smooth cutoffs centred on 480 eV (HSE06 and HISS) and 510 eV (DD-r²SCAN and r²SCAN). Each charge's start came from a search of many sites, shapes and spins in r²SCAN and HSE06, on an earlier build. HSE06 relaxed those starts. To find two states that a downhill path joins, one charge's structure is then given the other charge and relaxed. Each method relaxed both states at those spins, and followed each along the line through the minima, with closed shells kept unpolarised. Lower electronic states were searched for at both minima's structures, and not at the other points. The points take a looser SCF tolerance than the default, which moved a test's energy by under 0.2 meV. Where the carrier leaves its orbital on the defect, the difference of the two curves is extended as a straight line. Levels have Kumagai and Oba's correction (Phys. Rev. B 89, 195205), and count from that method's own band edges. Cross-sections follow Alkauskas, Yan and Van de Walle (Phys. Rev. B 90, 075202), on each method's anharmonic curves. All take HSE06's electron–phonon coupling with the bands within 26 meV of the edge, uncorrected for the cell's charge, and a point charge's Sommerfeld factor at HSE06's harmonic mean mass. That analysis is by our own code. There is no spin–orbit coupling, dispersion term, vibrational entropy or narrowing of the gap by vibrations.", "lab_check": {"result": "This kind missed most of the marks that were set before it was compared with measurements. Only its levels passed. The figures are HSE06's, mostly for Si, Ge and GaN, and no gate oxide or silicon nitride was checked.", "levels": "Passed in HSE06 and DD-r²SCAN, and missed in the other two. 55 of 57 were found, and missed by 0.13 eV on average (10% of the gap), and by up to 0.67. DD-r²SCAN's missed by 0.13, HISS's by 0.18 and r²SCAN's by 0.28. Differences within a host missed by 0.14 eV, which is 90% of their mean size, though those over 0.2 eV had the right sign in 93% of pairs. The only three in oxides (Ga₂O₃ and ZnO) were all about 0.4 eV too shallow (34 to 71% of their depth). HSE06's gaps of GaN and AlN are 8% too narrow, and the other hybrids' 5 to 16% too wide. Oxides' gaps may be further off.", "relaxation_energies": "Missed. 20 were too large by 0.17 eV on average (53% of the measured mean), as an offset and not a factor, and the other hybrids' were larger still. In GaN about 0.07 eV of that comes from how the measured ones are defined. Changes within a host were good to 28%, and those over 0.1 eV had the right sign in 96% of pairs. Ten phonon energies were 37% too low, largely as they leave out the ions beyond the cell.", "light": "Missed. All 16 energies were too low, by 0.45 eV on average (17%; DD-r²SCAN's missed by 12% and HISS's by 11%) and by up to 1.3 in ZnO, though changes over 0.2 eV within a host all had the right sign. Ten widths in GaN were within 11% on average, but their order was unreliable.", "cross_sections": "Missed badly. 30 of 44 got a value. The 16 that release under three times their relaxation energy were off by a median factor of 10, and by up to 10⁵. The other 14 were off by a median factor of about 6,000, and by up to 10¹⁰ or more, nearly all too low, as were all 7 at attractive centres.", "barriers": "Missed. The cross-sections' own had a value for only 11, which missed by 0.02 eV on average, or as much as their size. Of the 16 classical barriers on the curves, 8 were under 0.1 eV, and the rest were 0.12 to 2.3 eV. So a high barrier or a small cross-section here doesn't show that the real capture is slow."}, "known_error": "A random sample, of 69 levels of 25 defects, was repeated in HSE06 in a cell about twice as large, at one k-point. In gaps over 2 eV the levels moved by 0.3% of the gap on average, the relaxation energies by 1.5% of their mean and the barriers by 5% of theirs. In narrower gaps those were 1.3%, 7% and 27%, the last mostly in a few cases. Cross-sections typically moved under twofold, but at worst by over 10⁵ (in Ge). By the later, fuller set of those repeats, about one in nine distances between the minima, and one in seven Huang–Rhys factors, moved by 10% or more. Searching 26 crossings in all coordinates changed their barriers by about 20% of their mean, and lowered 5 by over 0.1 eV. In a small cell, VASP's HSE06 repeated 172 sums of the two relaxation energies to 0.3% of their mean in the wider gaps, and to 0.5% in the narrower. In one more it ended in another electronic state, and was 55% higher. A barrier that rests on an extended curve is rough. Searching 61 defects again, with three times the random moves, found a lower state at 7 of their 183 stable charges (4%).", "definitions": "Q is the mass-weighted distance along the straight line from the higher charge's minimum (x = 0) to the lower's (x = 1). A charge's relaxation energy is its energy at the other's structure above its own minimum. Its phonon energy is from the cell's curvature along Q about that minimum, and its Huang–Rhys factor counts the phonons in its relaxation. A barrier on the curves is the least classical energy at which the two states meet, with the carrier at its band's edge. Tunnelling or a crossing off the line can make a real activation energy far lower, and a repulsive centre's field adds to it. Marcus's is (released − λ)²/4λ, for the mean relaxation energy λ, where the two are within twofold. A capture is inverted if it releases more than the final charge's relaxation energy. Light's energies are vertical ones, between the level and that band's edge. They're given where they lie in the gap and both charges keep the carrier on the defect, and don't show that it glows. A width is at half height, for a Gaussian. It takes one vibration along the line for all those in the cell, and so is narrower than they would give wherever soft and stiff ones both take part. A cross-section is for direct capture by many phonons alone, into one final structure, and is the coefficient over √(3kT/m), with the density-of-states mass. It leaves out capture through excited or hydrogen-like states, other vibrations, Auger capture and light, so a real one can be far larger. The carrier is taken to be in its band, though many oxides trap holes by themselves. A host's atom between the sites, with an empty site beside it, has sometimes just swung aside by about 1 Å, with its bonds whole. A small v is a vacancy.", "notes_with_values_in_HSE06_unless_they_name_another_method": ["Some of these results are doubtful; see the notes after them."], "band_gap_eV": {"HSE06": 1.14, "DD-r²SCAN": 1.15, "HISS": 1.42, "r²SCAN": 0.77}, "level_above_valence_band_eV": {"HSE06": 1.07, "DD-r²SCAN": 1.08, "HISS": 1.4, "r²SCAN": 0.81}, "distance_between_the_minima_u½Å": {"HSE06": 2.48, "DD-r²SCAN": 2.42, "HISS": 2.43, "r²SCAN": 2.18}, "longest_move_of_an_atom_Å": {"HSE06": 0.33, "DD-r²SCAN": 0.32, "HISS": 0.34, "r²SCAN": 0.3}, "states": [{"charge": 0, "net_spin_μB": 1, "structure_in_HSE06": "One C lies between the sites, with 1 H at 1.10 Å and 3 Si at 1.84 to 1.91 Å. One H lies between the sites, with 1 C at 1.10 Å and 6 Si at 2.32 to 2.70 Å. Those two atoms are 1.10 Å apart. Of the host's other atoms, these have drawn apart: Si–Si from 2.36 to 3.14 Å.", "relaxation_energy_eV": {"HSE06": 0.23, "DD-r²SCAN": 0.23, "HISS": 0.27, "r²SCAN": 0.18}, "phonon_energy_meV": {"HSE06": 19, "DD-r²SCAN": 19, "HISS": 20, "r²SCAN": 18}, "Huang_Rhys_factor": {"HSE06": 12.0, "DD-r²SCAN": 12.0, "HISS": 14.0, "r²SCAN": 9.8}}, {"charge": -1, "net_spin_μB": 0, "structure_in_HSE06": "One C lies between the sites, with 1 H at 1.10 Å and 3 Si at 1.88 to 1.89 Å. One H lies between the sites, with 1 C at 1.10 Å and 6 Si at 2.33 to 2.71 Å. Those two atoms are 1.10 Å apart. Of the host's other atoms, these have drawn apart: Si–Si from 2.36 to 3.30 Å.", "relaxation_energy_eV": {"HSE06": 0.17, "DD-r²SCAN": 0.15, "HISS": 0.18, "r²SCAN": 0.12}, "phonon_energy_meV": {"HSE06": 19, "DD-r²SCAN": 18, "HISS": 19, "r²SCAN": 16}, "Huang_Rhys_factor": {"HSE06": 9.1, "DD-r²SCAN": 8.7, "HISS": 9.3, "r²SCAN": 7.1}}], "electron_capture": {"reaction": "C_i–H_i(0) + e⁻ → C_i–H_i(-1)", "centre": "neutral", "energy_released_eV": {"HSE06": 0.07, "DD-r²SCAN": 0.07, "HISS": 0.02, "r²SCAN": -0.04}, "barrier_on_the_curves_eV": {"HSE06": 0.02, "DD-r²SCAN": 0.02, "HISS": 0.05, "r²SCAN": 0.06}, "Marcus's_barrier_eV": {"HSE06": 0.02, "DD-r²SCAN": 0.02, "HISS": 0.05, "r²SCAN": 0.06}, "absorbed_light_that_frees_the_carrier_eV": {"HSE06": 0.3, "DD-r²SCAN": 0.3, "HISS": 0.29, "r²SCAN": 0.14}, "direct_multiphonon_cross_section_at_300_K_cm²": {"HSE06": 1.7e-14, "DD-r²SCAN": 2.1e-14, "HISS": 3.5e-15, "r²SCAN": 9.4e-16}, "its_range_among_the_hybrids_in_decades": 0.8, "in_HSE06": {"coupling_eV_per_u½Å": 0.037, "coupling_taken_at": "C_i–H_i(-1)", "Sommerfeld_factor_at_300_K": 1.0, "coefficient_at_300_K_cm³_per_s": 3.6e-07, "cross_section_cm²": {"150 K": 1.7e-14, "450 K": 1.5e-14}, "its_activation_energy_near_300_K_eV": -0.01}}, "hole_capture": {"reaction": "C_i–H_i(-1) + h⁺ → C_i–H_i(0)", "centre": "attractive", "energy_released_eV": {"HSE06": 1.07, "DD-r²SCAN": 1.08, "HISS": 1.4, "r²SCAN": 0.81}, "barrier_on_the_curves_eV": {"HSE06": "not found, as too few points count", "DD-r²SCAN": "not found, as too few points count", "HISS": "not found, as too few points count", "r²SCAN": "not found, as too few points count"}, "Marcus's_barrier_eV": {"HSE06": 0.93, "DD-r²SCAN": 1.04, "HISS": 1.53, "r²SCAN": 0.76}, "emitted_light_eV": {"HSE06": 0.84, "DD-r²SCAN": 0.85, "HISS": 1.13, "r²SCAN": 0.64}, "its_width_at_0_K_eV": {"HSE06": 0.14, "DD-r²SCAN": 0.15, "HISS": 0.17, "r²SCAN": 0.13}, "no_cross_section": "The curves give none."}, "agreement_between_methods": {"the_level_lies": {"in the gap's upper half": "HSE06, DD-r²SCAN and HISS", "outside the gap": "r²SCAN"}, "the_electron's_capture_is": {"not inverted": "HSE06, DD-r²SCAN, HISS and r²SCAN"}, "the_hole's_capture_is": {"inverted": "HSE06, DD-r²SCAN, HISS and r²SCAN"}, "range_of_λ_among_the_hybrids_as_percent_of_its_mean": 17}, "atoms_in_HSE06": {"orbital_that_takes_the_carrier": "By Löwdin's projections at x = 0.5 and one k-point, which can make like atoms differ, it has 38% on Si1 (mostly p) and 8% on Si10 (mostly p), and 12% on the half of the atoms that is furthest from the defect.", "bonds_and_near_distances_that_change_most_Å_from_0_to_-1": ["Si9–Si10 2.430 → 2.574", "C1–Si1 1.836 → 1.882", "Si9–Si3 2.437 → 2.396", "Si7–Si1 2.284 → 2.307", "Si8–Si1 2.281 → 2.302", "Si6–Si3 2.331 → 2.316"], "columns": "atom | place at x = 0, in Å from the defect's middle | move to x = 1, in Å | moments at x = 0 and 1, in μB", "nearest_atoms": ["H1 | 0.02 0.39 0.39 | -0.02 0.02 -0.04 | 0.00 0.00", "C1 | -0.02 -0.39 -0.39 | -0.03 0.03 -0.04 | 0.03 0.00", "Si1 | -1.80 -0.36 -0.84 | 0.00 0.23 -0.23 | 0.36 0.00", "Si2 | 0.52 -1.89 0.62 | -0.05 0.04 -0.04 | 0.02 0.00", "Si3 | 0.57 0.63 -1.89 | 0.09 0.00 0.01 | 0.04 0.00", "Si4 | -1.09 2.07 2.07 | -0.01 -0.01 -0.02 | 0.00 0.00", "Si5 | 1.77 -0.64 2.15 | -0.02 0.00 -0.02 | 0.01 0.00", "Si6 | 1.79 2.16 -0.62 | 0.04 0.01 0.01 | 0.01 0.00", "Si7 | -2.73 0.86 0.85 | 0.02 -0.04 -0.03 | 0.04 0.00", "Si8 | -2.61 -2.10 -2.09 | 0.01 0.03 0.04 | 0.05 0.00", "Si9 | -1.04 1.92 -3.18 | -0.08 -0.16 0.16 | 0.05 0.00", "Si10 | 0.27 3.37 -4.63 | -0.06 -0.05 0.05 | 0.04 0.00"]}, "curves_in_HSE06": {"columns": "x | Q in u½Å | the cell's energy in eV above its own minimum, of C_i–H_i(0) | of C_i–H_i(-1). Brackets mark a point that the curve leaves out, as one charge's electrons are changing their state there or before it, and a dash one that wasn't obtained.", "points": ["-2.87 | -7.11 | 2.644 | –", "-2.27 | -5.62 | 1.486 | –", "-1.52 | -3.76 | 0.607 | (0.917)", "-0.75 | -1.85 | 0.146 | 0.446", "0.00 | 0.00 | 0.000 | 0.170", "0.25 | 0.62 | 0.016 | 0.105", "0.50 | 1.24 | 0.061 | 0.053", "0.75 | 1.86 | 0.134 | 0.015", "1.00 | 2.48 | 0.234 | 0.000", "1.79 | 4.43 | 0.852 | 0.335", "2.00 | 4.94 | 1.199 | 0.640", "2.31 | 5.71 | (2.085) | 1.487", "2.55 | 6.32 | (3.318) | 2.702"]}, "host_crystal": {"primitive_cell_Å": ["0.0000 2.7221 -2.7221", "-2.7221 -2.7221 0.0000", "0.0000 2.7221 2.7221"], "supercell_matrix": [[-3, -6, -3], [-3, 0, 3], [-3, 0, -3]], "nearest_image_Å": 16.3, "means_over_directions_in_HSE06": {"optical_permittivity": 11.22, "static_permittivity": 11.2}, "masses_of_one_band_and_valley_in_HSE06": {"electron": {"density_of_states": 0.32, "harmonic_mean": 0.26}, "hole": {"density_of_states": 0.57, "harmonic_mean": 0.22}}}, "notes_on_the_results": {"notes_with_values_in_HSE06_unless_they_name_another_method": ["In r²SCAN the level lies outside the gap, so one of the two charges would give up its carrier to a band."]}, "run_times": ["HSE06 relaxation and search for lower electronic states in our DFT code, 3 runs (218 atoms): 52 to 63 s each on one H200.", "HSE06 in our DFT code: both charges' relaxations, the points of both curves, and the searches for lower electronic states (218 atoms): 456 s on one H200.", "HSE06 relaxation of the perfect supercell, and band edges in the primitive cell, in our DFT code (216 atoms): 28 s on one H200.", "HSE06 electron–phonon couplings with the band edges in our DFT code (218 atoms): 524 s on one H200.", "DD-r²SCAN in our DFT code: both charges' relaxations, the points of both curves, and the searches for lower electronic states (218 atoms): 704 s on one H200.", "DD-r²SCAN relaxation of the perfect supercell, and band edges in the primitive cell, in our DFT code (216 atoms): 21 s on one H200.", "HISS in our DFT code: both charges' relaxations, the points of both curves, and the searches for lower electronic states (218 atoms): 587 s on one H200.", "HISS relaxation of the perfect supercell, and band edges in the primitive cell, in our DFT code (216 atoms): 29 s on one H200.", "r²SCAN in our DFT code: both charges' relaxations, the points of both curves, and the searches for lower electronic states (218 atoms): 2,813 s on 32 vCPUs (AMD EPYC).", "r²SCAN relaxation of the perfect supercell, and band edges in the primitive cell, in our DFT code (216 atoms): 48 s on 32 vCPUs (AMD EPYC)."]}